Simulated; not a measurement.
{"material": "YIr₂ on diamond(110)", "family": "contacts to diamond", "design": {"semiconductor": "diamond", "face": "(110)", "contact": "YIr2", "termination": null}, "name": "YIr₂ on diamond(110)", "semiconductor": "diamond", "semiconductor_face": "(110)", "contact": "YIr2", "contact_structure": "relaxed from COD 2310885", "contact_space_group": "Fd-3m", "spin": "none, so any magnetic order is left out", "terminating_element": null, "segregated_element": null, "method": "Periodic cells of alternating semiconductor and contact, each with two interfaces and its own orientation of the contact, which takes the strain. The learned potential PET-MAD chose each cell's endings and arrangement. Our DFT code then relaxed all but the semiconductor's middle in r²SCAN (PAW, 480 eV). A barrier joins r²SCAN's Fermi level to the bulk's HSE06 band edges through the electrostatic potential in that middle, with spin–orbit coupling in the valence edge. It and the interface energy are means of the cell's two interfaces. The interface energy is against the bulk semiconductor and the strained contact, whose strain energy is the learned potential's, at the chemical potentials given, which are in the middle of any range that is left free, and against the pure element for any added atoms. That with no reservoir has each cell at the potentials that favour it least, of those that the two crystals allow. A relaxation has settled once its forces are under 0.12 eV/Å and the next step promises under 0.03 eV, or once they are under 0.35 eV/Å and two steps have gained under 0.03 eV.", "check_against_measurements": {"summary": "This method failed its comparison with measurements on such contacts. Against published hole barriers of 38 contacts on bare or terminated diamond, it was 0.62 eV off (root mean square), and 0.31 eV too high on average. The difference between two contacts or terminations was 0.66 eV off, which ties with the 0.67 eV of predicting none. Compounds and interface energies are unchecked. That comparison came before terminated faces were made to keep their order, and a rerun of most of those cases was no better. The calculated gap is 5.30 eV, against a measured 5.47 (as quoted by Baumann and Nemanich, Journal of Applied Physics 83, 2072, 1998). So these values are this method's, and aren't known to be a real contact's.", "properties": {}}, "notes": ["every interface is clean and at 0 K; the search lets the outer 3 to 4 Å of each crystal mix, which for a reactive metal can take up most or all of the contact, as that may be only 11 Å thick", "the search is short and can miss the lowest arrangement, and the barriers have no image lowering or band bending", "the k-mesh is shifted to leave out the zone's centre, so states at a band's very edge aren't sampled; a negative barrier means that the Fermi level lies in the band, and its size is rough", "VASP supplied the band edges' small steps from the k-mesh to the true extrema, and the spin–orbit shift"], "electron_barrier_eV": 4.19, "hole_barrier_eV": 1.11, "hse06_band_gap_eV": 5.3, "interface_energy_J_per_m2": 4.55, "interface_energy_with_no_reservoir_J_per_m2": 4.85, "values_are": "means over the cells", "cells_without_a_result": 0, "barrier_standard_error_eV": 0.1, "barrier_standard_error_is": "from the 0.14 eV by which such a contact's cells usually scatter", "chemical_potentials_against_the_elements_eV": {"C": 0.0, "Y": -1.33, "Ir": -0.66}, "cells": [{"contact_face": "(100)", "contact_strains_percent": [0.2, -5.5], "area_angstrom2": 53.8, "formula": "C163Ir27Y15", "electron_barrier_eV": 4.1, "hole_barrier_eV": 1.19, "interface_energy_J_per_m2": 4.41, "k_mesh": [6, 4, 1], "largest_force_eV_per_angstrom": 0.29, "relaxation_settled": true, "thickest_mixed_layer_angstrom": 0.0, "contact_atoms": 42, "contact_atoms_over_3.6_angstrom_from_the_semiconductors": 29, "structure_from_the_learned_potential": {"lattice_angstrom": [[5.035, 0.0, 0.0], [0.0, 10.682, 0.0], [-2.324, 4.642, 31.92]], "species": ["Ir", "Ir", "Ir", "Ir", "Ir", "Y", "Y", "Ir", "Ir", "Y", "C", "C", "C", "C", "C", "C", "C", "C", "C", "C", "C", "C", "C", "C", "C", "C", "C", "C", "C", "C", "C", "C", "C", "C", "C", "C", "C", "C", "C", "C", "C", "C", "C", "C", "C", "C", "C", "C", "C", "C", "C", "C", "C", "C", "C", "C", "C", "C", "C", "C", "C", "C", "C", "C", "C", "C", "C", "C", "C", "C", "C", "C", "C", "C", "C", "C", "C", "C", "C", "C", "C", "C", "C", "C", "C", "C", "C", "C", "C", "C", "C", "C", "C", "C", "C", "C", "C", "C", "C", "C", "C", "C", "C", "C", "C", "C", "C", "C", "C", "C", "C", "C", "C", "C", "C", "C", "C", "C", "C", "C", "C", "C", "C", "C", "C", "C", "C", "C", "C", "C", "C", "C", "C", "C", "C", "C", "C", "C", "C", "C", "C", "C", "C", "C", "C", "C", "C", "C", "C", "C", "C", "C", "C", "C", "C", "C", "C", "C", "C", "C", "C", "C", "C", "C", "C", "C", "C", "C", "C", "C", "C", "C", "C", "Y", "Y", "Ir", "Ir", "Ir", "Ir", "Y", "Y", "Ir", "Ir", "Ir", "Ir", "Y", "Y", "Ir", "Ir", "Ir", "Ir", "Y", "Y", "Ir", "Ir", "Ir", "Ir", "Y", "Y", "Ir", "Ir", "Ir", "Ir", "Y", "Y"], "cartesian_positions_angstrom": [[2.538, 9.07, -12.202], [4.997, 9.144, -12.213], [2.543, 3.934, -12.24], [5.009, 3.938, -12.239], [3.771, 7.737, -10.08], [1.26, 2.372, -10.117], [1.264, 5.994, -10.247], [3.774, -0.069, -9.968], [3.779, 3.793, -9.979], [1.256, 9.54, -9.865], [1.267, 4.449, -8.217], [1.258, 0.864, -8.174], [2.539, 7.191, -8.14], [5.025, 7.193, -8.135], [2.536, 3.624, -8.153], [5.031, 3.627, -8.154], [1.265, 7.956, -8.134], [5.008, 0.074, -8.107], [2.547, 0.074, -8.104], [3.781, 7.965, -8.053], [3.783, 4.402, -8.049], [3.778, 0.854, -8.062], [1.262, 5.347, -6.954], [2.526, 6.21, -6.951], [5.04, 6.211, -6.946], [3.784, 5.377, -6.931], [1.261, 8.909, -6.921], [3.781, 8.934, -6.911], [5.037, 9.772, -6.922], [1.262, 1.782, -6.936], [2.514, 2.664, -6.944], [0.009, 2.666, -6.944], [2.523, 9.775, -6.914], [3.779, 1.832, -6.937], [2.512, 7.123, -5.662], [3.78, 8.005, -5.66], [0.007, 7.122, -5.668], [1.265, 4.457, -5.672], [1.257, 8.014, -5.656], [0.008, 3.572, -5.674], [3.783, 4.454, -5.668], [1.264, 0.894, -5.658], [3.78, 0.9, -5.664], [0.002, 0.004, -5.662], [2.522, 3.571, -5.676], [2.524, 0.007, -5.654], [-0.001, 6.233, -4.411], [2.516, 6.23, -4.405], [3.784, 8.902, -4.399], [1.257, 5.341, -4.405], [3.776, 5.339, -4.405], [2.528, 9.788, -4.405], [5.04, 9.792, -4.401], [0.0, 2.678, -4.412], [3.782, 1.788, -4.408], [1.266, 8.911, -4.396], [2.522, 2.673, -4.414], [1.258, 1.791, -4.406], [0.0, 7.121, -3.147], [3.777, 4.451, -3.147], [0.0, 0.0, -3.147], [3.777, 8.011, -3.147], [0.0, 3.561, -3.147], [3.777, 0.89, -3.147], [2.518, 7.121, -3.147], [1.259, 4.451, -3.147], [2.518, 0.0, -3.147], [1.259, 8.011, -3.147], [2.518, 3.561, -3.147], [1.259, 0.89, -3.147], [1.259, 8.902, -1.888], [0.0, 6.231, -1.888], [1.259, 1.78, -1.888], [0.0, 9.792, -1.888], [1.259, 5.341, -1.888], [0.0, 2.67, -1.888], [3.777, 8.902, -1.888], [2.518, 6.231, -1.888], [3.777, 1.78, -1.888], [2.518, 9.792, -1.888], [3.777, 5.341, -1.888], [2.518, 2.67, -1.888], [2.518, 0.0, -0.629], [1.259, 8.011, -0.629], [2.518, 3.561, -0.629], [1.259, 0.89, -0.629], [2.518, 7.121, -0.629], [1.259, 4.451, -0.629], [0.0, 0.0, -0.629], [3.777, 8.011, -0.629], [0.0, 3.561, -0.629], [3.777, 0.89, -0.629], [0.0, 7.121, -0.629], [3.777, 4.451, -0.629], [3.777, 1.78, 0.629], [2.518, 9.792, 0.629], [3.777, 5.341, 0.629], [2.518, 2.67, 0.629], [3.777, 8.902, 0.629], [2.518, 6.231, 0.629], [1.259, 1.78, 0.629], [0.0, 9.792, 0.629], [1.259, 5.341, 0.629], [0.0, 2.67, 0.629], [1.259, 8.902, 0.629], [0.0, 6.231, 0.629], [0.0, 3.561, 1.888], [3.777, 0.89, 1.888], [0.0, 7.121, 1.888], [3.777, 4.451, 1.888], [0.0, 0.0, 1.888], [3.777, 8.011, 1.888], [2.518, 3.561, 1.888], [1.259, 0.89, 1.888], [2.518, 7.121, 1.888], [1.259, 4.451, 1.888], [2.518, 0.0, 1.888], [1.259, 8.011, 1.888], [1.259, 5.341, 3.147], [0.0, 2.67, 3.147], [1.259, 8.902, 3.147], [0.0, 6.231, 3.147], [1.259, 1.78, 3.147], [0.0, 9.792, 3.147], [3.777, 5.341, 3.147], [2.518, 2.67, 3.147], [3.777, 8.902, 3.147], [2.518, 6.231, 3.147], [3.777, 1.78, 3.147], [2.518, 9.792, 3.147], [2.514, 3.558, 4.392], [1.264, 4.444, 4.406], [5.037, 3.564, 4.391], [1.253, 8.022, 4.402], [0.003, 7.118, 4.405], [3.777, 4.442, 4.4], [3.776, 8.013, 4.402], [2.516, 7.126, 4.4], [3.776, 0.896, 4.417], [2.518, 0.01, 4.416], [5.036, 0.01, 4.42], [1.259, 0.89, 4.422], [3.767, 1.806, 5.654], [1.275, 5.336, 5.651], [0.01, 6.198, 5.642], [3.782, 5.334, 5.646], [2.536, 6.214, 5.648], [2.516, 2.681, 5.676], [3.785, 8.912, 5.671], [5.037, 2.674, 5.669], [5.023, 9.798, 5.688], [1.249, 1.796, 5.697], [1.261, 8.906, 5.701], [2.516, 9.788, 5.712], [2.458, 0.102, 6.887], [1.28, 7.96, 6.873], [2.548, 3.577, 6.879], [5.02, 3.566, 6.879], [0.043, 7.097, 6.882], [3.818, 7.977, 6.878], [2.54, 7.133, 6.904], [3.717, 0.959, 6.936], [3.791, 4.408, 6.928], [1.27, 4.429, 6.95], [1.232, 0.86, 6.967], [4.977, 0.043, 6.985], [3.751, 1.866, 8.143], [-0.001, 6.194, 8.143], [3.802, 5.328, 8.158], [2.574, 6.212, 8.163], [4.058, 8.68, 8.174], [4.644, 9.903, 8.232], [1.289, 5.38, 8.219], [1.296, 2.868, 8.863], [1.64, 8.829, 9.05], [4.012, 7.34, 9.76], [3.86, 1.888, 9.977], [3.942, 4.618, 10.16], [4.156, 10.047, 10.244], [1.448, 5.83, 10.722], [1.477, 0.547, 11.286], [0.299, 8.331, 11.89], [0.176, 3.162, 11.978], [2.67, 3.234, 11.975], [2.804, 8.582, 12.012], [3.974, 5.865, 12.931], [3.984, 0.54, 13.1], [1.439, 4.516, 13.957], [1.445, 9.828, 13.932], [1.455, 1.869, 13.982], [1.48, 7.169, 13.936], [3.962, 3.216, 14.947], [3.986, 8.495, 14.91], [2.694, 0.47, 15.87], [2.717, 5.821, 15.923], [0.201, 0.509, 15.882], [0.198, 5.882, 15.908], [1.446, 3.223, 16.925], [1.46, 8.462, 16.885], [3.959, 1.824, 17.802], [3.97, 7.137, 17.938], [3.972, 9.898, 17.823], [3.975, 4.578, 17.969], [1.458, 0.49, 18.941], [1.445, 5.807, 19.236]]}, "structure_relaxed_in_r2scan": {"lattice_angstrom": [[5.035, 0.0, 0.0], [0.0, 10.682, 0.0], [-2.305, 4.64, 31.907]], "species": ["Ir", "Ir", "Ir", "Ir", "Ir", "Y", "Y", "Ir", "Ir", "Y", "C", "C", "C", "C", "C", "C", "C", "C", "C", "C", "C", "C", "C", "C", "C", "C", "C", "C", "C", "C", "C", "C", "C", "C", "C", "C", "C", "C", "C", "C", "C", "C", "C", "C", "C", "C", "C", "C", "C", "C", "C", "C", "C", "C", "C", "C", "C", "C", "C", "C", "C", "C", "C", "C", "C", "C", "C", "C", "C", "C", "C", "C", "C", "C", "C", "C", "C", "C", "C", "C", "C", "C", "C", "C", "C", "C", "C", "C", "C", "C", "C", "C", "C", "C", "C", "C", "C", "C", "C", "C", "C", "C", "C", "C", "C", "C", "C", "C", "C", "C", "C", "C", "C", "C", "C", "C", "C", "C", "C", "C", "C", "C", "C", "C", "C", "C", "C", "C", "C", "C", "C", "C", "C", "C", "C", "C", "C", "C", "C", "C", "C", "C", "C", "C", "C", "C", "C", "C", "C", "C", "C", "C", "C", "C", "C", "C", "C", "C", "C", "C", "C", "C", "C", "C", "C", "C", "C", "C", "C", "C", "C", "C", "C", "Y", "Y", "Ir", "Ir", "Ir", "Ir", "Y", "Y", "Ir", "Ir", "Ir", "Ir", "Y", "Y", "Ir", "Ir", "Ir", "Ir", "Y", "Y", "Ir", "Ir", "Ir", "Ir", "Y", "Y", "Ir", "Ir", "Ir", "Ir", "Y", "Y"], "cartesian_positions_angstrom": [[2.527, 9.081, -12.177], [5.01, 9.174, -12.187], [2.526, 3.916, -12.224], [5.011, 3.922, -12.228], [3.762, 7.77, -10.076], [1.251, 2.357, -10.075], [1.252, 5.947, -10.203], [3.774, -0.125, -9.969], [3.771, 3.763, -9.969], [1.252, 9.495, -9.806], [1.255, 4.451, -8.183], [1.256, 0.862, -8.149], [2.523, 7.173, -8.119], [5.028, 7.174, -8.121], [2.521, 3.617, -8.137], [5.026, 3.616, -8.136], [1.258, 7.936, -8.082], [5.006, 0.074, -8.092], [2.541, 0.07, -8.095], [3.775, 7.942, -8.038], [3.773, 4.392, -8.05], [3.772, 0.85, -8.058], [1.252, 5.339, -6.935], [2.513, 6.199, -6.936], [5.027, 6.2, -6.936], [3.77, 5.37, -6.935], [1.255, 8.91, -6.912], [3.774, 8.932, -6.922], [5.028, 9.776, -6.925], [1.255, 1.79, -6.925], [2.508, 2.667, -6.941], [-0.001, 2.665, -6.94], [2.519, 9.775, -6.923], [3.77, 1.838, -6.943], [2.515, 7.12, -5.663], [3.775, 8.004, -5.665], [-0.002, 7.118, -5.664], [1.256, 4.447, -5.664], [1.256, 8.004, -5.657], [-0.0, 3.562, -5.666], [3.774, 4.445, -5.667], [1.257, 0.892, -5.662], [3.776, 0.895, -5.671], [-0.002, 0.007, -5.662], [2.512, 3.564, -5.667], [2.517, 0.008, -5.662], [-0.001, 6.224, -4.405], [2.516, 6.226, -4.406], [3.773, 8.898, -4.407], [1.258, 5.338, -4.409], [3.774, 5.337, -4.408], [2.515, 9.79, -4.407], [5.031, 9.79, -4.405], [-0.003, 2.668, -4.406], [3.772, 1.783, -4.41], [1.255, 8.9, -4.404], [2.514, 2.67, -4.407], [1.256, 1.782, -4.406], [0.0, 7.121, -3.147], [3.777, 4.451, -3.147], [0.0, 0.0, -3.147], [3.777, 8.011, -3.147], [0.0, 3.561, -3.147], [3.777, 0.89, -3.147], [2.518, 7.121, -3.147], [1.259, 4.451, -3.147], [2.518, 0.0, -3.147], [1.259, 8.011, -3.147], [2.518, 3.561, -3.147], [1.259, 0.89, -3.147], [1.259, 8.902, -1.888], [0.0, 6.231, -1.888], [1.259, 1.78, -1.888], [0.0, 9.792, -1.888], [1.259, 5.341, -1.888], [0.0, 2.67, -1.888], [3.777, 8.902, -1.888], [2.518, 6.231, -1.888], [3.777, 1.78, -1.888], [2.518, 9.792, -1.888], [3.777, 5.341, -1.888], [2.518, 2.67, -1.888], [2.518, 0.0, -0.629], [1.259, 8.011, -0.629], [2.518, 3.561, -0.629], [1.259, 0.89, -0.629], [2.518, 7.121, -0.629], [1.259, 4.451, -0.629], [0.0, 0.0, -0.629], [3.777, 8.011, -0.629], [0.0, 3.561, -0.629], [3.777, 0.89, -0.629], [0.0, 7.121, -0.629], [3.777, 4.451, -0.629], [3.777, 1.78, 0.629], [2.518, 9.792, 0.629], [3.777, 5.341, 0.629], [2.518, 2.67, 0.629], [3.777, 8.902, 0.629], [2.518, 6.231, 0.629], [1.259, 1.78, 0.629], [0.0, 9.792, 0.629], [1.259, 5.341, 0.629], [0.0, 2.67, 0.629], [1.259, 8.902, 0.629], [0.0, 6.231, 0.629], [0.0, 3.561, 1.888], [3.777, 0.89, 1.888], [0.0, 7.121, 1.888], [3.777, 4.451, 1.888], [0.0, 0.0, 1.888], [3.777, 8.011, 1.888], [2.518, 3.561, 1.888], [1.259, 0.89, 1.888], [2.518, 7.121, 1.888], [1.259, 4.451, 1.888], [2.518, 0.0, 1.888], [1.259, 8.011, 1.888], [1.259, 5.341, 3.147], [0.0, 2.67, 3.147], [1.259, 8.902, 3.147], [0.0, 6.231, 3.147], [1.259, 1.78, 3.147], [0.0, 9.792, 3.147], [3.777, 5.341, 3.147], [2.518, 2.67, 3.147], [3.777, 8.902, 3.147], [2.518, 6.231, 3.147], [3.777, 1.78, 3.147], [2.518, 9.792, 3.147], [2.514, 3.561, 4.391], [1.262, 4.441, 4.402], [5.036, 3.562, 4.392], [1.253, 8.018, 4.405], [0.002, 7.119, 4.406], [3.777, 4.443, 4.402], [3.773, 8.01, 4.408], [2.514, 7.123, 4.408], [3.771, 0.896, 4.407], [2.512, 0.008, 4.417], [5.028, 0.003, 4.422], [1.253, 0.888, 4.419], [3.765, 1.806, 5.635], [1.274, 5.329, 5.654], [0.01, 6.2, 5.655], [3.785, 5.329, 5.657], [2.536, 6.209, 5.661], [2.508, 2.679, 5.657], [3.768, 8.903, 5.677], [5.028, 2.684, 5.664], [5.004, 9.796, 5.69], [1.24, 1.814, 5.683], [1.248, 8.907, 5.694], [2.5, 9.778, 5.71], [2.431, 0.121, 6.855], [1.284, 7.969, 6.873], [2.559, 3.558, 6.871], [5.012, 3.556, 6.883], [0.043, 7.1, 6.892], [3.815, 7.972, 6.884], [2.539, 7.119, 6.918], [3.695, 0.981, 6.919], [3.787, 4.403, 6.944], [1.27, 4.412, 6.971], [1.21, 0.852, 6.917], [4.951, 0.051, 6.978], [3.658, 1.961, 8.089], [-0.006, 6.203, 8.142], [3.801, 5.337, 8.164], [2.567, 6.214, 8.167], [4.062, 8.697, 8.169], [4.662, 9.912, 8.232], [1.282, 5.382, 8.218], [1.243, 2.922, 8.912], [1.668, 8.842, 9.024], [4.08, 7.373, 9.785], [3.812, 1.887, 9.968], [3.948, 4.622, 10.173], [4.16, 10.086, 10.249], [1.472, 5.858, 10.696], [1.466, 0.519, 11.276], [0.317, 8.317, 11.896], [0.173, 3.136, 11.957], [2.67, 3.209, 11.964], [2.818, 8.607, 12.016], [3.99, 5.86, 12.914], [3.987, 0.548, 13.105], [1.461, 4.507, 13.939], [1.459, 9.837, 13.937], [1.466, 1.882, 13.977], [1.494, 7.177, 13.928], [3.984, 3.221, 14.948], [4.0, 8.478, 14.903], [2.716, 0.481, 15.869], [2.725, 5.813, 15.914], [0.206, 0.512, 15.884], [0.214, 5.88, 15.888], [1.465, 3.21, 16.955], [1.473, 8.459, 16.899], [3.977, 1.793, 17.837], [3.984, 7.127, 17.888], [3.986, 9.858, 17.787], [3.995, 4.538, 17.898], [1.476, 0.465, 18.956], [1.461, 5.812, 19.206]]}}, {"contact_face": "(100)", "contact_strains_percent": [0.2, -5.5], "area_angstrom2": 53.8, "formula": "C157Ir31Y14", "electron_barrier_eV": 4.27, "hole_barrier_eV": 1.03, "interface_energy_J_per_m2": 4.69, "rough_electron_barriers_at_the_semiconductors_upper_and_lower_faces_from_the_field_in_its_middle_eV": [4.42, 4.12], "k_mesh": [4, 4, 1], "largest_force_eV_per_angstrom": 0.227, "relaxation_settled": true, "thickest_mixed_layer_angstrom": 0.0, "contact_atoms": 45, "contact_atoms_over_3.6_angstrom_from_the_semiconductors": 32, "structure_from_the_learned_potential": {"lattice_angstrom": [[0.0, 7.121, 0.0], [-7.553, 0.0, 0.0], [-2.255, 0.458, 31.958]], "species": ["Y", "Y", "Ir", "Ir", "Ir", "Ir", "Y", "Y", "Ir", "Ir", "Ir", "Ir", "C", "C", "C", "C", "C", "C", "C", "C", "C", "C", "C", "C", "C", "C", "C", "C", "C", "C", "C", "C", "C", "C", "C", "C", "C", "C", "C", "C", "C", "C", "C", "C", "C", "C", "C", "C", "C", "C", "C", "C", "C", "C", "C", "C", "C", "C", "C", "C", "C", "C", "C", "C", "C", "C", "C", "C", "C", "C", "C", "C", "C", "C", "C", "C", "C", "C", "C", "C", "C", "C", "C", "C", "C", "C", "C", "C", "C", "C", "C", "C", "C", "C", "C", "C", "C", "C", "C", "C", "C", "C", "C", "C", "C", "C", "C", "C", "C", "C", "C", "C", "C", "C", "C", "C", "C", "C", "C", "C", "C", "C", "C", "C", "C", "C", "C", "C", "C", "C", "C", "C", "C", "C", "C", "C", "C", "C", "C", "C", "C", "C", "C", "C", "C", "C", "C", "C", "C", "C", "C", "C", "C", "C", "C", "C", "C", "C", "C", "C", "C", "C", "C", "C", "C", "C", "C", "C", "C", "Ir", "Ir", "Ir", "Y", "Y", "Ir", "Ir", "Ir", "Ir", "Y", "Y", "Ir", "Ir", "Ir", "Ir", "Y", "Y", "Ir", "Ir", "Ir", "Ir", "Y", "Y", "Ir", "Ir", "Ir", "Ir", "Y", "Y", "Ir", "Ir", "Ir", "Ir"], "cartesian_positions_angstrom": [[-6.937, 3.984, -12.7], [-3.157, 0.42, -12.624], [-6.005, 6.59, -11.829], [-0.305, 1.397, -11.827], [-3.936, 4.936, -11.842], [-2.4, 3.025, -11.823], [-5.348, 1.908, -10.268], [-0.955, 6.075, -10.26], [-5.869, 4.708, -10.066], [-0.457, 3.271, -10.049], [-2.499, 1.659, -9.743], [-3.814, 6.276, -9.724], [-6.291, 0.826, -8.208], [-3.767, 4.468, -8.21], [-7.554, 0.051, -8.21], [-2.514, 3.563, -8.198], [-5.036, 3.652, -8.184], [-1.251, 4.371, -8.18], [-4.994, 0.076, -8.153], [-1.289, 0.808, -8.153], [-3.732, 0.906, -8.096], [-2.558, 7.101, -8.104], [-0.003, 3.601, -8.086], [-6.293, 4.407, -8.09], [-6.282, 1.775, -6.965], [-5.031, 2.664, -6.964], [-0.004, 6.236, -6.961], [-1.259, 5.351, -6.957], [-7.549, 2.628, -6.931], [-6.29, 5.381, -6.938], [-1.269, 1.778, -6.931], [-2.522, 2.666, -6.928], [-5.015, 6.23, -6.926], [-3.763, 5.343, -6.916], [-3.771, 1.818, -6.902], [-2.519, 6.195, -6.901], [0.0, 3.555, -5.668], [-6.292, 0.889, -5.676], [-5.03, 3.563, -5.676], [-7.557, 0.0, -5.673], [-1.258, 0.892, -5.661], [-6.292, 4.452, -5.67], [-1.256, 4.443, -5.677], [-3.776, 4.448, -5.666], [-5.029, 7.126, -5.663], [-2.516, 3.562, -5.669], [-2.512, -0.003, -5.652], [-3.774, 0.894, -5.655], [0.0, 2.674, -4.409], [0.004, 6.231, -4.409], [-5.04, 2.669, -4.41], [-1.257, 1.781, -4.402], [-6.292, 5.335, -4.407], [-6.299, 1.779, -4.408], [-1.252, 5.337, -4.411], [-2.517, 6.226, -4.4], [-5.036, 6.235, -4.405], [-3.782, 5.337, -4.404], [-2.515, 2.672, -4.402], [-3.776, 1.78, -4.403], [0.0, 0.0, -3.147], [-1.259, 4.451, -3.147], [0.0, 3.561, -3.147], [-1.259, 0.89, -3.147], [-5.036, 0.0, -3.147], [-6.294, 4.451, -3.147], [-5.036, 3.561, -3.147], [-6.294, 0.89, -3.147], [-2.518, 0.0, -3.147], [-3.777, 4.451, -3.147], [-2.518, 3.561, -3.147], [-3.777, 0.89, -3.147], [-6.294, 1.78, -1.888], [0.0, 6.231, -1.888], [-6.294, 5.341, -1.888], [0.0, 2.67, -1.888], [-3.777, 1.78, -1.888], [-5.036, 6.231, -1.888], [-3.777, 5.341, -1.888], [-5.036, 2.67, -1.888], [-1.259, 1.78, -1.888], [-2.518, 6.231, -1.888], [-1.259, 5.341, -1.888], [-2.518, 2.67, -1.888], [-5.036, 3.561, -0.629], [-6.294, 0.89, -0.629], [-5.036, 0.0, -0.629], [-6.294, 4.451, -0.629], [-2.518, 3.561, -0.629], [-3.777, 0.89, -0.629], [-2.518, 0.0, -0.629], [-3.777, 4.451, -0.629], [0.0, 3.561, -0.629], [-1.259, 0.89, -0.629], [0.0, 0.0, -0.629], [-1.259, 4.451, -0.629], [-3.777, 5.341, 0.629], [-5.036, 2.67, 0.629], [-3.777, 1.78, 0.629], [-5.036, 6.231, 0.629], [-1.259, 5.341, 0.629], [-2.518, 2.67, 0.629], [-1.259, 1.78, 0.629], [-2.518, 6.231, 0.629], [-6.294, 5.341, 0.629], [-7.553, 2.67, 0.629], [-6.294, 1.78, 0.629], [-7.553, 6.231, 0.629], [-2.518, 0.0, 1.888], [-3.777, 4.451, 1.888], [-2.518, 3.561, 1.888], [-3.777, 0.89, 1.888], [0.0, 0.0, 1.888], [-1.259, 4.451, 1.888], [0.0, 3.561, 1.888], [-1.259, 0.89, 1.888], [-5.036, 0.0, 1.888], [-6.294, 4.451, 1.888], [-5.036, 3.561, 1.888], [-6.294, 0.89, 1.888], [-1.259, 1.78, 3.147], [-2.518, 6.231, 3.147], [-1.259, 5.341, 3.147], [-2.518, 2.67, 3.147], [-6.294, 1.78, 3.147], [-7.553, 6.231, 3.147], [-6.294, 5.341, 3.147], [-7.553, 2.67, 3.147], [-3.777, 1.78, 3.147], [-5.036, 6.231, 3.147], [-3.777, 5.341, 3.147], [-5.036, 2.67, 3.147], [-6.294, 0.898, 4.394], [-1.262, 4.445, 4.401], [-6.294, 4.455, 4.4], [-0.0, 0.003, 4.393], [-7.559, 3.566, 4.397], [-2.518, 0.015, 4.402], [-5.032, 0.008, 4.402], [-2.517, 3.552, 4.415], [-3.777, 4.451, 4.414], [-3.781, 0.899, 4.42], [-5.032, 3.565, 4.408], [-1.251, 0.894, 4.416], [-6.304, 1.819, 5.636], [-0.008, 6.222, 5.644], [-6.297, 5.368, 5.641], [-1.265, 5.347, 5.651], [-2.51, 6.226, 5.652], [-5.044, 6.212, 5.657], [-0.01, 2.686, 5.664], [-3.781, 5.355, 5.668], [-5.04, 2.68, 5.682], [-2.51, 2.651, 5.702], [-3.774, 1.814, 5.7], [-1.258, 1.789, 5.691], [-5.05, 0.086, 6.807], [-6.322, 0.868, 6.829], [-7.525, 7.119, 6.848], [-6.301, 4.497, 6.877], [-3.777, 0.815, 6.889], [-2.519, 3.591, 6.905], [-3.753, 4.397, 6.908], [-2.52, 7.086, 6.92], [-7.512, 3.66, 6.917], [-1.307, 4.448, 6.939], [-5.103, 3.612, 6.973], [-1.23, 0.821, 6.976], [-0.879, 1.582, 8.271], [-6.604, 2.34, 8.378], [-2.638, 5.512, 8.439], [-4.611, 0.136, 8.798], [-7.176, 5.727, 8.862], [-3.518, 2.705, 9.046], [-0.834, 1.713, 10.183], [-4.526, 5.235, 10.42], [-2.595, 6.979, 10.511], [-6.386, 3.409, 10.681], [-1.641, 4.389, 11.341], [-5.514, 0.828, 11.357], [-0.678, 7.131, 12.282], [-4.454, 3.542, 12.392], [-2.606, 1.8, 12.305], [-6.406, 5.331, 12.372], [-7.334, 2.628, 13.395], [-3.528, 6.21, 13.292], [-2.582, 3.54, 14.331], [-6.35, 7.088, 14.344], [-0.722, 5.362, 14.298], [-4.445, 1.743, 14.328], [-5.409, 4.436, 15.291], [-1.651, 0.864, 15.298], [-0.698, 3.548, 16.231], [-4.473, 7.103, 16.267], [-2.571, 5.339, 16.244], [-6.353, 1.77, 16.269], [-7.299, 6.234, 17.271], [-3.529, 2.64, 17.277], [-2.578, 7.081, 18.271], [-6.381, 3.548, 18.182], [-0.69, 1.804, 18.254], [-4.436, 5.333, 18.192]]}, "structure_relaxed_in_r2scan": {"lattice_angstrom": [[0.0, 7.121, 0.0], [-7.553, 0.0, 0.0], [-2.179, 0.614, 31.958]], "species": ["Y", "Y", "Ir", "Ir", "Ir", "Ir", "Y", "Y", "Ir", "Ir", "Ir", "Ir", "C", "C", "C", "C", "C", "C", "C", "C", "C", "C", "C", "C", "C", "C", "C", "C", "C", "C", "C", "C", "C", "C", "C", "C", "C", "C", "C", "C", "C", "C", "C", "C", "C", "C", "C", "C", "C", "C", "C", "C", "C", "C", "C", "C", "C", "C", "C", "C", "C", "C", "C", "C", "C", "C", "C", "C", "C", "C", "C", "C", "C", "C", "C", "C", "C", "C", "C", "C", "C", "C", "C", "C", "C", "C", "C", "C", "C", "C", "C", "C", "C", "C", "C", "C", "C", "C", "C", "C", "C", "C", "C", "C", "C", "C", "C", "C", "C", "C", "C", "C", "C", "C", "C", "C", "C", "C", "C", "C", "C", "C", "C", "C", "C", "C", "C", "C", "C", "C", "C", "C", "C", "C", "C", "C", "C", "C", "C", "C", "C", "C", "C", "C", "C", "C", "C", "C", "C", "C", "C", "C", "C", "C", "C", "C", "C", "C", "C", "C", "C", "C", "C", "C", "C", "C", "C", "C", "C", "Ir", "Ir", "Ir", "Y", "Y", "Ir", "Ir", "Ir", "Ir", "Y", "Y", "Ir", "Ir", "Ir", "Ir", "Y", "Y", "Ir", "Ir", "Ir", "Ir", "Y", "Y", "Ir", "Ir", "Ir", "Ir", "Y", "Y", "Ir", "Ir", "Ir", "Ir"], "cartesian_positions_angstrom": [[-7.051, 3.896, -12.682], [-3.216, 0.319, -12.638], [-6.096, 6.495, -11.844], [-0.351, 1.346, -11.836], [-4.06, 4.855, -11.9], [-2.479, 2.926, -11.808], [-5.431, 1.805, -10.234], [-0.96, 6.04, -10.215], [-5.925, 4.584, -10.08], [-0.618, 3.196, -9.996], [-2.523, 1.412, -9.816], [-3.872, 6.099, -9.708], [-6.292, 0.818, -8.189], [-3.78, 4.476, -8.186], [-7.567, 0.037, -8.203], [-2.508, 3.634, -8.108], [-5.044, 3.642, -8.177], [-1.255, 4.373, -8.133], [-4.984, 0.045, -8.15], [-1.294, 0.803, -8.114], [-3.743, 0.884, -8.077], [-2.567, 7.105, -8.087], [-0.008, 3.592, -8.058], [-6.306, 4.398, -8.074], [-6.283, 1.765, -6.96], [-5.038, 2.658, -6.963], [-0.008, 6.241, -6.952], [-1.256, 5.369, -6.937], [-7.552, 2.616, -6.936], [-6.298, 5.385, -6.947], [-1.274, 1.778, -6.939], [-2.52, 2.67, -6.933], [-5.024, 6.228, -6.927], [-3.776, 5.338, -6.897], [-3.769, 1.82, -6.916], [-2.528, 6.192, -6.889], [0.003, 3.547, -5.668], [-6.29, 0.888, -5.675], [-5.043, 3.567, -5.68], [-7.553, 0.006, -5.677], [-1.262, 0.885, -5.662], [-6.3, 4.454, -5.674], [-1.253, 4.444, -5.672], [-3.778, 4.443, -5.656], [-5.038, 7.124, -5.663], [-2.514, 3.568, -5.661], [-2.519, 0.001, -5.651], [-3.781, 0.894, -5.654], [0.001, 2.668, -4.404], [-0.0, 6.234, -4.411], [-5.04, 2.673, -4.414], [-1.26, 1.781, -4.407], [-6.296, 5.342, -4.411], [-6.293, 1.78, -4.411], [-1.256, 5.342, -4.41], [-2.518, 6.228, -4.398], [-5.036, 6.229, -4.406], [-3.779, 5.341, -4.401], [-2.516, 2.672, -4.406], [-3.778, 1.785, -4.404], [0.0, 0.0, -3.147], [-1.259, 4.451, -3.147], [0.0, 3.561, -3.147], [-1.259, 0.89, -3.147], [-5.036, 0.0, -3.147], [-6.294, 4.451, -3.147], [-5.036, 3.561, -3.147], [-6.294, 0.89, -3.147], [-2.518, 0.0, -3.147], [-3.777, 4.451, -3.147], [-2.518, 3.561, -3.147], [-3.777, 0.89, -3.147], [-6.294, 1.78, -1.888], [0.0, 6.231, -1.888], [-6.294, 5.341, -1.888], [0.0, 2.67, -1.888], [-3.777, 1.78, -1.888], [-5.036, 6.231, -1.888], [-3.777, 5.341, -1.888], [-5.036, 2.67, -1.888], [-1.259, 1.78, -1.888], [-2.518, 6.231, -1.888], [-1.259, 5.341, -1.888], [-2.518, 2.67, -1.888], [-5.036, 3.561, -0.629], [-6.294, 0.89, -0.629], [-5.036, 0.0, -0.629], [-6.294, 4.451, -0.629], [-2.518, 3.561, -0.629], [-3.777, 0.89, -0.629], [-2.518, 0.0, -0.629], [-3.777, 4.451, -0.629], [0.0, 3.561, -0.629], [-1.259, 0.89, -0.629], [0.0, 0.0, -0.629], [-1.259, 4.451, -0.629], [-3.777, 5.341, 0.629], [-5.036, 2.67, 0.629], [-3.777, 1.78, 0.629], [-5.036, 6.231, 0.629], [-1.259, 5.341, 0.629], [-2.518, 2.67, 0.629], [-1.259, 1.78, 0.629], [-2.518, 6.231, 0.629], [-6.294, 5.341, 0.629], [-7.553, 2.67, 0.629], [-6.294, 1.78, 0.629], [-7.553, 6.231, 0.629], [-2.518, 0.0, 1.888], [-3.777, 4.451, 1.888], [-2.518, 3.561, 1.888], [-3.777, 0.89, 1.888], [0.0, 0.0, 1.888], [-1.259, 4.451, 1.888], [0.0, 3.561, 1.888], [-1.259, 0.89, 1.888], [-5.036, 0.0, 1.888], [-6.294, 4.451, 1.888], [-5.036, 3.561, 1.888], [-6.294, 0.89, 1.888], [-1.259, 1.78, 3.147], [-2.518, 6.231, 3.147], [-1.259, 5.341, 3.147], [-2.518, 2.67, 3.147], [-6.294, 1.78, 3.147], [-7.553, 6.231, 3.147], [-6.294, 5.341, 3.147], [-7.553, 2.67, 3.147], [-3.777, 1.78, 3.147], [-5.036, 6.231, 3.147], [-3.777, 5.341, 3.147], [-5.036, 2.67, 3.147], [-6.293, 0.889, 4.393], [-1.262, 4.443, 4.405], [-6.292, 4.449, 4.402], [-0.001, -0.004, 4.396], [-7.561, 3.563, 4.404], [-2.519, -0.001, 4.407], [-5.03, -0.0, 4.412], [-2.515, 3.55, 4.41], [-3.773, 4.443, 4.41], [-3.779, 0.889, 4.416], [-5.03, 3.564, 4.415], [-1.256, 0.882, 4.414], [-6.304, 1.809, 5.636], [-0.003, 6.216, 5.649], [-6.292, 5.362, 5.655], [-1.257, 5.33, 5.668], [-2.505, 6.218, 5.664], [-5.036, 6.208, 5.688], [-0.013, 2.675, 5.663], [-3.771, 5.336, 5.686], [-5.038, 2.675, 5.689], [-2.51, 2.637, 5.683], [-3.774, 1.798, 5.705], [-1.261, 1.771, 5.684], [-5.058, 0.09, 6.826], [-6.329, 0.886, 6.839], [-7.519, 7.105, 6.858], [-6.295, 4.467, 6.87], [-3.783, 0.82, 6.9], [-2.504, 3.56, 6.885], [-3.734, 4.392, 6.923], [-2.521, 7.083, 6.917], [-7.512, 3.624, 6.904], [-1.295, 4.429, 6.949], [-5.086, 3.603, 6.961], [-1.23, 0.824, 6.992], [-0.912, 1.611, 8.257], [-6.629, 2.338, 8.392], [-2.629, 5.54, 8.488], [-4.6, 0.138, 8.828], [-7.182, 5.784, 8.852], [-3.562, 2.756, 9.034], [-0.879, 1.798, 10.19], [-4.533, 5.299, 10.461], [-2.591, 7.018, 10.554], [-6.424, 3.456, 10.72], [-1.63, 4.448, 11.428], [-5.54, 0.895, 11.386], [-0.678, 7.215, 12.332], [-4.476, 3.59, 12.42], [-2.603, 1.837, 12.35], [-6.375, 5.384, 12.425], [-7.342, 2.694, 13.416], [-3.55, 6.271, 13.329], [-2.6, 3.594, 14.36], [-6.359, 7.139, 14.379], [-0.744, 5.439, 14.283], [-4.462, 1.806, 14.326], [-5.418, 4.493, 15.32], [-1.66, 0.944, 15.313], [-0.724, 3.61, 16.245], [-4.485, 7.171, 16.288], [-2.544, 5.443, 16.243], [-6.356, 1.844, 16.275], [-7.316, 6.291, 17.278], [-3.55, 2.724, 17.296], [-2.571, 7.138, 18.26], [-6.373, 3.593, 18.182], [-0.726, 1.872, 18.198], [-4.481, 5.402, 18.158]]}}], "notes_on_the_results": {"notes": ["the search could add or remove atoms at the chemical potentials given, as if from a reservoir, and the interface energy includes what that gained; had the two crystals been their only source, with pure elements left over, the same cells would give 4.85 J/m², or less if those elements reacted in turn"]}, "run_times": ["structure search with the learned potential PET-MAD, 3 runs (148 to 205 atoms): 575 to 1,193 s each on 16 vCPUs (AMD EPYC, Intel Xeon).", "r²SCAN relaxation in our DFT code, 2 runs (202 to 205 atoms): 566 to 781 s each on 16 vCPUs (AMD EPYC).", "r²SCAN single point in our DFT code (205 atoms): 973 s on 16 vCPUs (AMD EPYC).", "r²SCAN single point in our DFT code (202 atoms): 173 s on 16 vCPUs (AMD EPYC)."]}